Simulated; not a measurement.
{"formula": "BaVS3", "space_group": "P6_3/mmc", "property": "shifts of the vibrations at Γ with pressure", "method": {"name": "harmonic modes at Γ, from force constants by displacements in r²SCAN, in cells with 2% less and more volume, with the shape and atoms relaxed, in the same magnetic order", "program": "The DFT code, with our own scripts for the modes and their slopes", "known_error": "In our only test on a metal, Sb, the slope was nearly twice the measured one, while in 14 insulators without moments, half of 62 measured slopes, all under 10 cm⁻¹ per GPa, were met within 0.4."}, "notes": ["A Grüneisen parameter is −d ln ν/d ln V, and a slope is that times the frequency over the bulk modulus, both at zero pressure and 0 K.", "A line whose frequency is imaginary or zero is given no shift.", "In our tests, two codes' Grüneisen parameters differed by up to 0.15 for lines above 170 cm⁻¹, and mostly by up to 0.4 for those from 90 to 150, and none under 90 was compared. For a line near 90 cm⁻¹ that pressure softens fast, they were −5.9 and −4.4.", "A negative frequency is an imaginary one.", "The k-points can move a metal's low modes far: in our tests a denser mesh raised one by half in one metal, and made a large imaginary one real in another.", "The remaining notes are on the crystal's structure and ground state.", "A real form can lie above another if it is made at high pressure or temperature. DFT can also misrank two forms, as r²SCAN puts rutile above anatase, and hcp Co above bcc.", "Without a U, r²SCAN can turn an insulating sulfide or selenide with moments into a metal, as r²SCAN did GaV₄S₈ in our tests, though most such metals had no gap in HSE06 either.", "r²SCAN can give a metal moments that are too large, or that the real one lacks, and can choose the wrong order."], "caution": "Some of these results are doubtful; see the notes after them.", "values": {"highest_mode_slope_cm-1_per_GPa": null, "highest_mode_gruneisen_parameter": null, "least_gruneisen_parameter_of_modes_from_50_cm-1": null, "modes": [{"frequency_cm-1": -70, "symmetry": "B1u", "allowed_in": "neither Raman nor infrared", "gruneisen_parameter": null, "slope_cm-1_per_GPa": null, "kinetic_energy_and_motion": "S 100%"}, {"frequency_cm-1": -47, "symmetry": "E2u", "allowed_in": "neither Raman nor infrared", "gruneisen_parameter": null, "slope_cm-1_per_GPa": null, "kinetic_energy_and_motion": "V 92%"}, {"frequency_cm-1": -18, "symmetry": "A2u", "allowed_in": "infrared", "gruneisen_parameter": null, "slope_cm-1_per_GPa": null, "kinetic_energy_and_motion": "V 82%; stretches V–S"}, {"frequency_cm-1": 51, "symmetry": "B1g", "allowed_in": "neither Raman nor infrared", "gruneisen_parameter": null, "slope_cm-1_per_GPa": null, "kinetic_energy_and_motion": "Ba 100%"}, {"frequency_cm-1": 56, "symmetry": "A2u", "allowed_in": "infrared", "gruneisen_parameter": null, "slope_cm-1_per_GPa": null, "kinetic_energy_and_motion": "S 61%, Ba 39%"}, {"frequency_cm-1": 65, "symmetry": "E2g", "allowed_in": "Raman", "gruneisen_parameter": null, "slope_cm-1_per_GPa": null, "kinetic_energy_and_motion": "Ba 96%"}, {"frequency_cm-1": 74, "symmetry": "A2g", "allowed_in": "neither Raman nor infrared", "gruneisen_parameter": null, "slope_cm-1_per_GPa": null, "kinetic_energy_and_motion": "S 100%"}, {"frequency_cm-1": 83, "symmetry": "E1u", "allowed_in": "infrared", "gruneisen_parameter": null, "slope_cm-1_per_GPa": null, "kinetic_energy_and_motion": "Ba 51%, S 32%, V 17%"}, {"frequency_cm-1": 174, "symmetry": "E2g", "allowed_in": "Raman", "gruneisen_parameter": null, "slope_cm-1_per_GPa": null, "kinetic_energy_and_motion": "S 96%"}, {"frequency_cm-1": 202, "symmetry": "E1u", "allowed_in": "infrared", "gruneisen_parameter": null, "slope_cm-1_per_GPa": null, "kinetic_energy_and_motion": "S 81%, V 18%"}, {"frequency_cm-1": 244, "symmetry": "E2u", "allowed_in": "neither Raman nor infrared", "gruneisen_parameter": null, "slope_cm-1_per_GPa": null, "kinetic_energy_and_motion": "S 92%; stretches V–S"}, {"frequency_cm-1": 277, "symmetry": "B1g", "allowed_in": "neither Raman nor infrared", "gruneisen_parameter": null, "slope_cm-1_per_GPa": null, "kinetic_energy_and_motion": "S 100%"}, {"frequency_cm-1": 278, "symmetry": "E2g", "allowed_in": "Raman", "gruneisen_parameter": null, "slope_cm-1_per_GPa": null, "kinetic_energy_and_motion": "S 100%; stretches V–S"}, {"frequency_cm-1": 280, "symmetry": "E1u", "allowed_in": "infrared", "gruneisen_parameter": null, "slope_cm-1_per_GPa": null, "kinetic_energy_and_motion": "S 53%, V 47%; stretches V–S"}, {"frequency_cm-1": 280, "symmetry": "E1g", "allowed_in": "Raman", "gruneisen_parameter": null, "slope_cm-1_per_GPa": null, "kinetic_energy_and_motion": "S 100%"}, {"frequency_cm-1": 287, "symmetry": "B2u", "allowed_in": "neither Raman nor infrared", "gruneisen_parameter": null, "slope_cm-1_per_GPa": null, "kinetic_energy_and_motion": "S 80%, V 20%"}, {"frequency_cm-1": 360, "symmetry": "A1g", "allowed_in": "Raman", "gruneisen_parameter": null, "slope_cm-1_per_GPa": null, "kinetic_energy_and_motion": "S 100%; stretches V–S"}, {"frequency_cm-1": 400, "symmetry": "B2u", "allowed_in": "neither Raman nor infrared", "gruneisen_parameter": null, "slope_cm-1_per_GPa": null, "kinetic_energy_and_motion": "V 80%, S 20%; stretches V–S"}], "bulk_modulus_GPa": 50, "percent_change_of_axes_for_1_percent_of_volume": {"a": 0.37, "c": 0.26}}, "structure": {"cell": {"a": 6.7, "c": 5.769}, "sites": [["Ba", "2c", "1/3", "2/3", 0.25], ["V", "2a", 0, 0, 0], ["S", "6h", 0.8374, 0.6748, 0.25]], "relaxed_in": "r²SCAN", "starting_structure": "a measured one from the Crystallography Open Database"}, "ground_state": {"method": "r²SCAN", "program": "dft", "energy_above_hull_meV_per_atom": 44, "magnetic_order": "ferromagnetic"}, "notes_on_the_results": {"notes": ["If it's really a metal, free electrons largely hide the infrared lines.", "An imaginary frequency means that in r²SCAN the crystal would distort along that vibration. Moving the atoms along the vibration at 70i cm⁻¹ would lower the space group to P-62c.", "No shift counts as a value, since the structure is unstable as calculated.", "Its harmonic spectrum, by frozen waves, has a mode of 530i cm⁻¹ at Γ, so the crystal may distort at 0 K, and all of this is for the undistorted structure. r²SCAN can invent an imaginary mode in a magnetic metal: in our test it gave a stable ferromagnet (hcp Co) a large one, in two programs. But 15% of the modes in its spectrum are imaginary, against 1% in that test.", "The remaining notes are on the crystal's structure and ground state.", "Another structure of this formula, a measured one (COD 1008375) in space group Cmc2_1, lies 29 meV per atom below the crystal.", "The V ions lie on a symmetry axis and, by a rough count from the net moment, may have their d level partly filled. Uniform strains that split it led to no clearly lower state, but no run started from a Jahn–Teller distortion that alternates from ion to ion. So r²SCAN could have missed a gap that needs such a distortion, or an order of the orbitals or charges."]}, "run_times": {"this_property": ["r²SCAN relaxation in a fixed cell, 5 runs (10 atoms, 576 k-points, spin-polarised): from 11 s (1 step) to 28 s (3 steps) on 16 vCPUs (AMD EPYC), summing to 87 s.", "r²SCAN finite-difference Γ-point phonons with their ground state, 3 runs (10 atoms, 576 k-points, spin-polarised): 4.6 to 5.3 min each on 16 vCPUs (AMD EPYC), summing to 15 min.", "Together these used 4.4 vCPU-hours."]}}